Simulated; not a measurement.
{"formula": "C4H8AsOPS2", "space_group": "P-1", "property": "band gap", "method": {"name": "HSE06, without phonons or spin–orbit coupling, but for the values that name the coupling", "program": "dft", "known_error": "In our tests on crystals of molecules or rare-gas atoms, HSE06's gap was 2 to 4.6 eV narrower than our G₀W₀'s and 3.8 narrower than one measured band gap, though 0.3 above one edge of absorption."}, "notes": ["HSE06's band edges were sought on its k-mesh, at points where the ground state's bands lie at or near their edges, and where its own levels pointed to a narrower gap. So a place that symmetry doesn't fix is usually taken from those bands, and is only rough.", "Coordinates of k are in the reciprocal axes of the conventional cell."], "structure": {"cell": {"a": 6.475, "b": 6.742, "c": 10.326, "alpha": 72.2, "beta": 78.77, "gamma": 63.04}, "sites": [["C", "2i", 0.024, 0.3492, 0.3647], ["C", "2i", 0.1772, 0.2112, 0.8421], ["C", "2i", 0.1843, 0.6707, 0.5453], ["C", "2i", 0.4255, 0.1296, 0.7814], ["H", "2i", 0.0907, 0.4477, 0.3977], ["H", "2i", 0.0755, 0.1581, 0.798], ["H", "2i", 0.1316, 0.7822, 0.4443], ["H", "2i", 0.1662, 0.1787, 0.3685], ["H", "2i", 0.1726, 0.1404, 0.9526], ["H", "2i", 0.317, 0.5047, 0.5311], ["H", "2i", 0.4342, 0.168, 0.6703], ["H", "2i", 0.5203, 0.9443, 0.8213], ["As", "2i", 0.3324, 0.6084, 0.8378], ["P", "2i", 0.0294, 0.5209, 0.8154], ["O", "2i", 0.1907, 0.3947, 0.0971], ["S", "2i", 0.3161, 0.8048, 0.6135], ["S", "2i", 0.407, 0.7516, 0.1667]], "relaxed_in": "r²SCAN+rVV10", "starting_structure": "a measured one from the Crystallography Open Database"}, "values": {"band_gap_eV": 4.17, "gap_type": "indirect", "valence_top_at": "near k = (0.09, 0.13, −0.07)", "conduction_bottom_at": "near k = (−0.21, 0.35, 0.14)", "least_direct_gap_eV": 4.26, "least_direct_gap_at": "near k = (−0.17, 0.36, 0.02)", "band_gap_with_spin_orbit_eV": 4.16}, "ground_state": {"method": "r²SCAN+rVV10", "program": "dft", "energy_above_hull_meV_per_atom": 98, "band_gap_eV": 3.32, "magnetic_order": "none"}, "notes_on_the_results": {"notes": ["The gap with spin–orbit coupling is HSE06's, less the 0.01 eV that the coupling takes from the gap in r²SCAN on this structure."]}, "run_times": {"this_property": ["HSE06 single point with band energies (34 atoms, 18 k-points, bands at 9 k-points): 21 s on 16 vCPUs (AMD EPYC).", "r²SCAN single point, 2 runs (34 atoms): 3 s (24 k-points) and 13 s (120 k-points) on 16 vCPUs (AMD EPYC).", "r²SCAN single point with band energies, 3 runs (34 atoms, 24 k-points): from 6 s (bands at 15 k-points) to 12 s (bands at 59 k-points) on 16 vCPUs (AMD EPYC), summing to 30 s.", "r²SCAN+SOC single point with band energies (34 atoms, 24 k-points, with a search for the band edges over many further k-points): 19 s on 16 vCPUs (AMD EPYC).", "Together these used 23 vCPU-minutes.", "Of these, the runs added for a study of the band edges with spin–orbit coupling (methods run: r²SCAN, r²SCAN+SOC) used 17 vCPU-minutes.", "A calculation may also rest on runs that weren't added for it."]}}